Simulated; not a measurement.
{"material": "Fm-3m ScAs(100) on P4/mmm FePt(001)", "family": "joints between two conductors", "design": {"substrate": "FePt", "film": "ScAs", "fit": 1}, "method": "One abrupt interface between two stoichiometric slabs in vacuum, at 0 K, with the film strained to the substrate. Indices are on the axes of each space group's standard setting. Each crystal was relaxed beforehand in r²SCAN+rVV10 in VASP. The learned potential PET-MAD ranked its faces and endings, and with D3 chose the arrangement, and but for magnetic metals and some other magnets set the film's thinning and inner displacements and each slab's far face, which DFT holds as they are. r²SCAN+rVV10 in our DFT code (PAW, 480 eV, dipole correction) relaxed up to 6 Å on each side of the interface, and the same atoms of each slab alone, for up to three pairs of endings. The values are those of the pair with the highest work of separation less the cost of its two cuts, which is the potential's less what the bare slabs gain in DFT. The potential has no spin, so for each of a magnet's other endings its best pair was relaxed in the same way, however far behind it ranked there. They're ranked against single points of the first search's leading pair on that build, whose relaxed bare film they use where they share it. In that ranking the cuts' costs are from the bare slabs' DFT energies. Any lead of under 0.4 J/m² then counts as a tie, as does one against a further pair that rests on the cost of a slab whose two faces are unlike.", "check_against_measurements": {"summary": "The works were compared with published values for 30 pairs. The 6 pairs of solid elements, whose values rest on estimated surface energies, were 0.27 J/m² off (root mean square), but the 24 of a metal on a carbide, nitride or boride, mostly measured as liquid drops and then raised by 28% (the median by which the solid metals' calculated surface energies exceed their liquids' measured surface tensions), were 1.3 J/m² too high on average, and their differences hardly beat predicting none (1.15 against 1.26 J/m²). The work functions of 41 faces, nearly all of elements, were 0.31 eV off, and 0.11 eV too low on average. Works between other compounds, and the distance, are unchecked. About a fifth of the library was added after this comparison: most of its magnets, ordered alloys and semimetals, every crystal of over 24 atoms, and those with Pr, Nd or a noble gas.", "properties": {"work of separation": {"bar": "missed, with an error in a change of 1.18 J/m², against a bar of 0.45 and 1.44 for predicting no change", "least_change_taken_as_resolved": "1.45 J/m²"}, "contact potential": {"bar": "missed, with an error in a change of 0.41 eV, against a bar of 0.30 and 0.82 for predicting no change", "least_change_taken_as_resolved": "0.45 eV"}}}, "warnings": ["Nothing tests how far the two crystals would react in time, or whether this interface could be grown. Other faces, endings or oxygen contents can give very different values."], "caution": "Some of these results are doubtful; see the notes after them.", "substrate": {"formula": "FePt", "space_group": "P4/mmm", "lattice_lengths_A": [2.727, 2.727, 3.709], "face": "(001)", "cells_in_the_ending": 1, "outer_planes_before_relaxing": "Fe, Pt at 1.9 Å", "on_the_relaxed_bare_face": "each element's outermost atom lies at a depth of 0.0 Å for Fe and 1.8 Å for Pt", "bare_work_function_eV": 4.55}, "film": {"formula": "ScAs", "space_group": "Fm-3m", "lattice_lengths_A": [5.47, 5.47, 5.47], "face": "(100)", "cells_in_the_ending": 1, "outer_planes_before_relaxing": "ScAs, ScAs at 2.7 Å", "on_the_relaxed_bare_face": "each element's outermost atom lies at a depth of 0.0 Å for As and 0.2 Å for Sc", "note": "The lattice lengths are the unstrained crystal's, and the bare levels the strained film's.", "bare_work_function_eV": 4.34}, "fit": "1 cell of ScAs(100) on 2 of FePt(001), with [01-1] along [110], in 14.9 Å² and 26 atoms; the film is strained by −0.3% and −0.3% in the plane and +0.3% along its normal", "values": {"work_of_separation_J_per_m2": 3.1, "shortest_distance_across_A": 2.61, "contact_potential_eV": -0.21}, "standard_errors": {"work_of_separation_J_per_m2": 0.23, "contact_potential_eV": 0.32, "shortest_distance_across_A": 0.08}, "definitions": {"work_of_separation_J_per_m2": "The energy to part the interface into two relaxed slabs, with the film still strained.", "shortest_distance_across_A": "The shortest distance between an atom of the substrate and one of the film.", "contact_potential_eV": "The film's work function less the substrate's, on the bare faces that join.", "standard_errors": "Rough allowances for tied endings, a field in a slab, charge in r²SCAN's bands or a semimetal's gap on the k-mesh. They aren't statistical, and leave out the method's own error."}, "search": ["the learned potential PET-MAD, with D3's dispersion, relaxed 32 placings of 2 pairs of endings, and has a work of separation of 4.79 J/m² for this one", "FePt ends, before relaxing and in one cell of its face, in Fe, Pt at 1.9 Å", "ScAs ends, before relaxing and in one cell of its face, in ScAs, ScAs at 2.7 Å", "the potential has no spin, and was given Cr in place of Fe", "in the search, ferromagnetic FePt kept its bulk's structure throughout"], "other_endings": ["in the same functional, on the later build, with FePt ending in Pt, Fe at 1.9 Å, which ranks 0.38 J/m² behind: contact potential −0.85 eV and work of separation 2.64 J/m², with a bare work function of 5.19 eV for FePt and As–Pt nearest across (its joined cell's furthest atom, of Sc, moved 0.12 Å)"], "bonding": "shortest distance across 2.61 Å (As–Fe, the film's atom first); contacts within 1.17 times their covalent radii and 0.7 Å of both atoms' shortest: As–Fe 26.9 per nm² at 2.61 Å, Sc–Fe 26.9 per nm² at 2.90 Å", "structure": {"cell_A": [[2.727, 2.727, 0.0], [-2.727, 2.727, 0.0], [0.0, 0.0, 40.32]], "symbols": "Pt Fe Pt Fe Pt Fe Pt Fe Pt Fe Pt Fe Pt Fe Pt Fe Sc As Sc As Sc As Sc As Sc As", "substrate_atoms": 16, "positions_from_the_learned_potential_A": [[1.36, 1.36, 7.18], [0.0, 0.0, 9.03], [1.36, 1.36, 10.89], [0.0, 0.0, 12.74], [1.36, 1.36, 14.59], [0.0, 0.0, 16.45], [1.36, 1.36, 18.3], [0.0, 0.0, 20.16], [-1.36, 1.36, 7.18], [0.0, 2.73, 9.03], [-1.36, 1.36, 10.89], [0.0, 2.73, 12.74], [-1.36, 1.36, 14.59], [0.0, 2.73, 16.45], [-1.36, 1.36, 18.3], [0.0, 2.73, 20.16], [-1.36, 1.37, 32.96], [-1.36, 4.09, 33.14], [-1.36, 4.09, 30.34], [-1.36, 1.37, 30.32], [-1.36, 1.36, 27.6], [-1.36, 4.09, 27.6], [-1.36, 4.09, 24.89], [-1.36, 1.37, 24.9], [1.36, 4.09, 22.26], [-1.36, 4.09, 21.78]], "relaxed_positions_A": [[1.36, 1.36, 7.18], [0.0, 0.0, 9.03], [1.36, 1.36, 10.89], [0.0, 0.0, 12.74], [1.36, 1.36, 14.59], [-0.0, -0.0, 16.44], [1.36, 1.36, 18.28], [-0.0, -0.0, 20.12], [-1.36, 1.36, 7.18], [0.0, 2.73, 9.03], [-1.36, 1.36, 10.89], [0.0, 2.73, 12.74], [-1.36, 1.36, 14.59], [-0.0, 2.73, 16.44], [-1.36, 1.36, 18.31], [-0.0, 2.73, 20.12], [-1.37, 1.37, 32.98], [-1.36, 4.09, 33.16], [-1.36, 4.09, 30.36], [-1.36, 1.36, 30.34], [-1.36, 1.36, 27.62], [-1.36, 4.09, 27.62], [-1.36, 4.09, 24.91], [-1.36, 1.36, 24.89], [1.36, 4.09, 22.28], [-1.36, 4.09, 21.88]], "largest_force_eV_per_A": 0.036}, "notes_on_the_results": {"warnings": ["ScAs has few states at its Fermi level, which its faces, strain or doping can therefore move, and it's calculated without spin–orbit coupling.", "Another arrangement ties with the reported one, so its values could have come first."]}, "run_times": ["structure search with the learned potential PET-MAD and D3 (26 atoms): 85 s on 16 vCPUs (Intel Xeon).", "r²SCAN+rVV10 relaxation of a slab in our DFT code, 3 runs (10 to 26 atoms): 24 to 114 s each on 16 vCPUs (AMD EPYC, Intel Xeon).", "r²SCAN+rVV10 single point of a slab in our DFT code, 3 runs (10 to 26 atoms): 52 to 477 s each on 16 vCPUs (Intel Xeon).", "r²SCAN+rVV10 single point of a slab, with spin, in our DFT code, 2 runs (26 atoms): 150 to 315 s each on 32 vCPUs (AMD EPYC, Intel Xeon).", "r²SCAN+rVV10 single point of a slab, with spin, in our DFT code, 2 runs (16 atoms): 70 to 97 s each on 16 vCPUs (AMD EPYC).", "r²SCAN+rVV10 single point of a slab in our DFT code (10 atoms): 110 s on 8 vCPUs (Intel Xeon).", "r²SCAN+rVV10 relaxation of a slab in our DFT code, 2 runs (16 to 26 atoms): 104 to 252 s each on 8 vCPUs (Intel Xeon).", "energies of bare slabs, with their faces cut and relaxed, in the learned potential PET-MAD with D3 (16 atoms): 17 s on 4 vCPUs (AMD EPYC)."]}